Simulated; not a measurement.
{"formula": "Cs2Li2SiTe4", "space_group": "P-1", "property": "electric field gradients and quadrupole couplings", "method": {"name": "r²SCAN+rVV10", "program": "dft", "known_error": "In our tests on 74 crystals, 83 quadrupole couplings of various elements lay typically 10% from the measured ones, and within 25% four times in five, though small ones can be far off."}, "notes": ["The gradients are for atoms at rest. Vzz is the tensor's principal value of largest size. A coupling is the size of eQVzz/h, for the isotope's tabulated quadrupole moment Q (Stone, IAEA, INDC(NDS)-0833, 2021). A site's number counts its element's sites in the structure's order.", "Spin–orbit coupling is left out, which can move the gradients at and beside Te. In our tests it moved some heavy elements' by next to nothing, and Bi's in Bi₂Se₃ by over half.", "The remaining notes are on the crystal's structure and ground state.", "The gap in r²SCAN+rVV10 is typically 20 to 30% too narrow, by our tests."], "values": {"sites": {"Cs1": {"Vzz_1e21_V_per_m2": 3.19, "asymmetry": 0.63, "isotope": "133Cs", "quadrupole_coupling_size_MHz": 0.264, "highest_NQR_line_MHz": 0.054}, "Cs2": {"Vzz_1e21_V_per_m2": 4.7, "asymmetry": 0.54, "isotope": "133Cs", "quadrupole_coupling_size_MHz": 0.39, "highest_NQR_line_MHz": 0.081}, "Li1": {"Vzz_1e21_V_per_m2": -0.049, "asymmetry": 0.41, "Vzz_axis": "at 24° to its shortest bond (to Te)", "isotope": "7Li", "quadrupole_coupling_size_MHz": 0.047, "highest_NQR_line_MHz": 0.024}, "Li2": {"Vzz_1e21_V_per_m2": 0.105, "asymmetry": 0.44, "Vzz_axis": "at 67° to its shortest bond (to Te)", "isotope": "7Li", "quadrupole_coupling_size_MHz": 0.102, "highest_NQR_line_MHz": 0.052}, "Si": {"Vzz_1e21_V_per_m2": -1.6, "asymmetry": 0.58}, "Te1": {"Vzz_1e21_V_per_m2": 44.8, "asymmetry": 0.04}, "Te2": {"Vzz_1e21_V_per_m2": 52.8, "asymmetry": 0.07}, "Te3": {"Vzz_1e21_V_per_m2": 45.3, "asymmetry": 0.17}, "Te4": {"Vzz_1e21_V_per_m2": 49.4, "asymmetry": 0.08}}}, "structure": {"cell": {"a": 7.513, "b": 7.626, "c": 11.666, "alpha": 75.34, "beta": 88.75, "gamma": 87.01}, "sites": [["Cs", "2i", 0.1521, 0.4712, 0.2723], ["Cs", "2i", 0.3008, 0.2384, 0.929], ["Li", "2i", 0.1923, 0.9336, 0.4611], ["Li", "2i", 0.4591, 0.2698, 0.5858], ["Si", "2i", 0.3246, 0.8638, 0.739], ["Te", "2i", 0.1307, 0.1339, 0.6239], ["Te", "2i", 0.1956, 0.7329, 0.9368], ["Te", "2i", 0.3387, 0.6252, 0.6192], ["Te", "2i", 0.3734, 0.0108, 0.2499]], "relaxed_in": "r²SCAN+rVV10", "starting_structure": "a guess, made by putting other elements into another crystal's structure, and relaxing or resizing it with learned potentials"}, "ground_state": {"method": "r²SCAN+rVV10", "program": "dft", "energy_above_hull_meV_per_atom": 0, "magnetic_order": "none"}, "run_times": {"this_property": ["r²SCAN+rVV10 single point with electric field gradients (18 atoms, 72 k-points): 29 s on 16 vCPUs (Intel Xeon)."]}}